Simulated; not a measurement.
{"material": "amorphous Zr₅₈N₃₄Pd₈", "nominal_atomic_percent": {"N": 34.0, "Pd": 8.0, "Zr": 58.0}, "how_its_cells_were_made": "The learned potential PET-MAD-S 1.6 cooled 6 melts of about 100 atoms (starting temperature 3600 to 3900 K) at 83 to 770 K/ps, with its pressure corrected to DFT's, to 45% of their starting temperature, and then to 300 K in a few ps. VASP, in r²SCAN at one k-point, without spin, then relaxed each glass's atoms and volume at 0 K. Springs keep nitrogen atoms from pairing while a cell is hot, so a real melt might lose that nitrogen as gas. So fast a quench leaves more disorder than a real glass has, and the composition may really crystallise or unmix.", "cells": 6, "density": {"method": "The volume that VASP's r²SCAN gave after the learned potential's quench.", "known_error": "Against 31 measured amorphous metals it was 3% high on average, and its root-mean-square error in a change was 9%.", "g_per_cm3": 6.85}, "resistivity": {"method": "Calculated by the Kubo–Greenwood formula, in r²SCAN without spin, by our plane-wave PAW DFT code, at 500 eV on a shifted 3×3×3 mesh. The formula's delta function is broadened to a half-width of 0.1 eV at 1/e of its height. The cells' conductivities are averaged over the axes and then over the cells. The structure is VASP's relaxed one, with no thermal motion, so the temperature enters only by the Fermi function. Spin–orbit coupling, localisation beyond the cell, and a real sample's impurities, voids and surfaces are left out.", "known_error": "It narrowly missed our bar on 93 measured amorphous metals with under 40% of Mn, Fe and Co. It was about 10% low on average, and the root-mean-square error of the logarithm was 26% (32% among films), against 53% for one constant. By a split made afterwards, the 71 that are based on transition metals give 21% against 28%, with 83% of clearly different pairs in the right order, where our bar is 85%. All ten that measure over 300 µΩ cm came out at 0.4 to 0.7 of that. Only one of the 93 held nitrogen, and none was a boride or phosphide of an early transition metal.", "numerical_tests": "In tests on other cells, a 4×4×4 mesh moved seven resistivities by −2 to +7%. In PBEsol, 200 atoms moved three glasses' by about 1%, and raised a better conductor's by 19%. Our own sum on VASP's matrix elements agreed within 3% in three cells, in r²SCAN and PBEsol.", "cautions": ["Some of these results are doubtful; see the notes after them."], "at_300_k_microohm_cm": 271.0, "its_standard_error_over_the_cells": 5.0, "by_cell_microohm_cm": {"1": 251.0, "2": 279.0, "3": 284.0, "4": 267.0, "5": 277.0, "6": 272.0}, "at_other_broadenings_microohm_cm": {"0.05 eV": 292.0, "0.2 eV": 254.0, "0.4 eV": 238.0}, "notes_on_the_results": {"cautions": ["In cell 1, Bragg reflections are stronger than in most of our glasses, and such partial order can lower the resistivity.", "In cells 2, 3, 4 and 5, the program found no broadening at which the conductivity is level at 300 K.", "The ten checked alloys that were calculated at over 200 µΩ cm came out at 0.5 to 1.4 of their measured values, and mostly too low."]}}, "thermal_conductivity": {"method": "The electrons' part is from the same Kubo–Greenwood sums, in r²SCAN without spin, by our plane-wave PAW DFT code. The vibrations' part is by the harmonic theory of Allen and Feldman, in r²SCAN without spin, by our plane-wave PAW DFT code. That relaxed the atoms of cells 1 and 2 again, and found the force constants by perturbation theory, at 500 eV and Γ with the levels smeared by 0.2 eV. They were interpolated to 4×4×4 wavevectors, and the theory's delta function was given a standard deviation of 0.67 to 0.68 meV. The structure is frozen at every temperature. Anharmonicity and the long free paths of sound waves are left out.", "known_error": "It failed our check on 17 totals from laboratories, with a root-mean-square error of the logarithm of 44%, against 42% for a guess from one resistivity for all. Without one paper's three Fe–Sn films, whose values are indirect, those are 27 and 39%. By a split made afterwards, the seven non-magnetic ones, all bulk glasses of Zr or Pd, give 9 and 15%, but are too few to judge by. The electrons' part has the resistivity's error. In five non-magnetic glasses the vibrations' part was 0.4 to 0.8 of what the measured total leaves after the Wiedemann–Franz law. Only room temperature was compared.", "total_at_300_k_w_per_m_k": 3.31, "electrons_part_at_300_k_w_per_m_k": 2.77, "their_lorenz_number_v2_per_k2": 2.5e-08, "vibrations_part_at_300_k_w_per_m_k": 0.55, "total_by_temperature_w_per_m_k": {"100 K": 1.29, "150 K": 1.82, "200 K": 2.32, "250 K": 2.82, "300 K": 3.31, "400 K": 4.3, "500 K": 5.3, "600 K": 6.3}}, "thermopower": {"method": "The same Kubo–Greenwood sums, in r²SCAN without spin, by our plane-wave PAW DFT code.", "known_error": "It isn't converged in the mesh or the broadening, and halving or doubling that flipped its sign in about a third of 270 alloys. In three papers' nine glasses, eight of them based on Ca or Ga, its sign was right, and its root-mean-square error was 4 µV/K, against 6 for guessing zero. It didn't follow their changes with composition.", "at_300_k_microvolt_per_k": -2.0, "its_standard_error_over_the_cells": 2.0, "at_other_broadenings_microvolt_per_k": {"0.05 eV": -3.0, "0.2 eV": -1.2}}, "density_of_states": {"method": "Our sums over the same levels, in r²SCAN without spin, by our plane-wave PAW DFT code, each broadened by exp(−x²/s²) with s = 0.15 eV, and counting both spins.", "known_error": "It wasn't checked against measurements. A measured Sommerfeld coefficient is larger than the bare one, by the electrons' coupling to vibrations and spins.", "at_the_fermi_level_per_ev_and_atom": 0.5, "bare_sommerfeld_coefficient_mj_per_k2_and_mole_of_atoms": 1.2, "by_depth_below_the_fermi_level_per_ev_and_atom": {"0.5 eV": 0.61, "1 eV": 0.66, "1.5 eV": 0.5, "2 eV": 0.25, "2.5 eV": 0.18, "3 eV": 0.52, "3.5 eV": 0.91, "4 eV": 0.97, "4.5 eV": 0.99, "5 eV": 0.95, "5.5 eV": 0.72, "6 eV": 0.55, "6.5 eV": 0.16, "7 eV": 0.0, "7.5 eV": 0.0, "8 eV": 0.0}}, "thermodynamics": {"method": "Our harmonic sums over the modes of cells 1 and 2, in r²SCAN without spin, by our plane-wave PAW DFT code, at constant volume and with no part for electrons or spins.", "known_error": "They weren't checked against measurements. They leave out anharmonicity, expansion, the glass transition and the configurational entropy.", "heat_capacity_j_per_g_k": {"100 K": 0.174, "150 K": 0.237, "200 K": 0.278, "250 K": 0.305, "300 K": 0.323, "400 K": 0.344, "500 K": 0.355, "600 K": 0.361}, "vibrational_entropy_at_300_k_j_per_k_and_mole_of_atoms": 26.5, "zero_point_energy_mev_per_atom": 48.4}, "notes_on_the_results": {"remarks": ["5 of the 6 melts showed Bragg peaks at first, and ended amorphous only when cooled again, faster."]}, "run_times": ["r²SCAN ground state and Kubo–Greenwood sums in our DFT code, 6 runs (100 atoms): 179 to 227 s each on 16 vCPUs (AMD EPYC).", "r²SCAN relaxation, perturbation theory and Allen–Feldman sums in our DFT code, 2 runs (100 atoms): 556 to 677 s each on 16 vCPUs (AMD EPYC)."]}